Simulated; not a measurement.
{"formula": "RbGeSbTe3", "space_group": "P2_1/m", "property": "orbital make-up of the electronic states", "method": {"name": "r²SCAN+rVV10, with Löwdin's projections of the states", "program": "our DFT code", "known_error": "In our tests on 61 crystals, our DFT code and VASP agreed within 0.05 eV on a centre and 1 point on a share nine times in ten, but another choice of orbitals often changes a share by 10 to 60% of itself, and typically moves a centre by 0.1 eV, or by 0.3 for an early metal's d and 0.7 for a metal's p."}, "notes": ["Our DFT code projects the states on free atoms' orbitals, made orthogonal by Löwdin's method, and our own script averages over energy, so counts and shares are approximate.", "A shell's centre is the mean energy of the middle 80% of its filled states, over all its element's atoms, and its marks are the means around their 10% and 90% points. Its count includes its share of the bonds, so a formally empty shell has one too.", "Energies are from the valence-band top, and states are counted down to −17 eV. A shell may have gaps between its marks, so its centre is a mean and needn't be a level. Weight in a distant band can pull a mark far out, and the centre too.", "The shares of the highest filled and the lowest empty state are means over any states that are degenerate with them. Those within 0.3 eV can differ, since a flatter band nearby can outweigh that state.", "The rest of the states lies in shells that aren't named, such as most elements' outer s, or in no orbital, as between the atoms. Most metals' empty p shells aren't projected on, so their neighbours' counts and shares take in part of that weight.", "These states are calculated without spin–orbit coupling, which would split Rb 4p, Sb 5p and Te 5p.", "The remaining notes are on the crystal's structure and ground state.", "Without spin–orbit coupling, a narrow gap in r²SCAN+rVV10 of a compound of Sb, Te, Hg or Tl can be too wide as well as too narrow."], "structure": {"cell": {"a": 9.251, "b": 4.246, "c": 11.818, "beta": 111.51}, "sites": [["Rb", "2e", 0.2361, 0.25, 0.2879], ["Ge", "2e", 0.1164, 0.25, 0.549], ["Sb", "2e", 0.6323, 0.25, 0.1569], ["Te", "2e", 0.1112, 0.25, 0.7743], ["Te", "2e", 0.6203, 0.25, 0.9021], ["Te", "2e", 0.6699, 0.25, 0.4297]], "relaxed_in": "r²SCAN+rVV10", "starting_structure": "a calculated one from the Alexandria database"}, "values": {"filled_shells": {"Rb 4p": {"electrons_per_atom": 6.0, "centre_eV": -11.72, "lower_mark_eV": -12.0, "upper_mark_eV": -11.3}, "Ge 4s": {"electrons_per_atom": 1.7, "centre_eV": -7.57, "lower_mark_eV": -11.7, "upper_mark_eV": -1.5}, "Ge 4p": {"electrons_per_atom": 2.3, "centre_eV": null, "lower_mark_eV": null, "upper_mark_eV": -1.1}, "Sb 5s": {"electrons_per_atom": 2.0, "centre_eV": -8.53, "lower_mark_eV": -12.3, "upper_mark_eV": -0.9}, "Sb 5p": {"electrons_per_atom": 2.6, "centre_eV": null, "lower_mark_eV": null, "upper_mark_eV": -2.2}, "Te 5s": {"electrons_per_atom": 1.8, "centre_eV": -10.88, "lower_mark_eV": -12.3, "upper_mark_eV": -7.2}, "Te 5p": {"electrons_per_atom": 4.4, "centre_eV": -2.28, "lower_mark_eV": -5.3, "upper_mark_eV": -0.7}}, "shares_within_0.3_eV_of_the_valence_band_top_percent": {"Te 5p": 74, "Sb 5s": 11, "Ge 4s": 7, "Ge 4p": 4, "Sb 5p": 1, "the rest": 3}, "shares_within_0.3_eV_of_the_conduction_band_bottom_percent": {"Ge 4p": 35, "Te 5p": 28, "Sb 5p": 15, "Ge 4s": 8, "Te 5s": 6, "Sb 5s": 1, "the rest": 7}, "shares_of_the_highest_filled_state_percent": {"Te 5p": 78, "Sb 5s": 10, "Ge 4s": 8, "Ge 4p": 1, "the rest": 2}, "shares_of_the_lowest_empty_state_percent": {"Ge 4p": 45, "Te 5p": 15, "Te 5s": 11, "Ge 4s": 9, "Sb 5p": 9, "Sb 5s": 1, "the rest": 11}}, "ground_state": {"method": "r²SCAN+rVV10", "program": "our DFT code", "energy_above_hull_meV_per_atom": 17, "magnetic_order": "none"}, "notes_on_the_results": {"notes": ["Part of Ge 4p lies far down, among the s bands, which pull its lower mark down to −10.3 eV, and can pull its centre too, which comes out at −3.54 eV, so neither is given as a value.", "Part of Sb 5p lies far down, among the s bands, which pull its lower mark down to −9.6 eV, and can pull its centre too, which comes out at −4.04 eV, so neither is given as a value.", "The highest energy at which Rb 4p holds most of the states is −11.55 eV, with no empty range between that and the next filled states."]}, "run_times": {"this_property": ["Our DFT code, r²SCAN+rVV10 single point with density of states (12 atoms, 84 k-points, 455-point k-mesh for the density of states): 48 s on 16 vCPUs (Intel Xeon)."]}}